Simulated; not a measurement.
{"formula": "Hf2Ti2N3", "space_group": "C2/m", "property": "orbital make-up of the electronic states", "method": {"name": "r²SCAN, with Löwdin's projections of the states", "program": "our DFT code", "known_error": "In our tests on 61 crystals, our DFT code and VASP agreed within 0.05 eV on a centre and 1 point on a share nine times in ten, but another choice of orbitals often changes a share by 10 to 60% of itself, and typically moves a centre by 0.1 eV, or by 0.3 for an early metal's d and 0.7 for a metal's p."}, "notes": ["Our DFT code projects the states on free atoms' orbitals, made orthogonal by Löwdin's method, and our own script averages over energy, so counts and shares are approximate.", "A shell's centre is the mean energy of the middle 80% of its filled states, over all its element's atoms, and its marks are the means around their 10% and 90% points. Its count includes its share of the bonds, so a formally empty shell has one too.", "What a shell has below the lowest energy that is counted, as in the 2s bands of N, O and F, is left out, so its count can be short.", "Energies are from the Fermi level, and states are counted down to −12 eV. A shell may have gaps between its marks, so its centre is a mean and needn't be a level. Weight in a distant band can pull a mark far out, and the centre too.", "Densities of states are of both spins, and are converged to about 5%, except beside narrow peaks and in dips. Those at the Fermi level are averaged over about 0.1 eV, so beside a steep edge they take in its tail.", "The rest of the states lies in shells that aren't named, such as most elements' outer s, or in no orbital, as between the atoms. Most metals' empty p shells aren't projected on, so their neighbours' counts and shares take in part of that weight.", "These states are calculated without spin–orbit coupling, which would split Hf 5d."], "structure": {"cell": {"a": 10.553, "b": 3.137, "c": 5.27, "beta": 105.55}, "sites": [["Hf", "4i", 0.3841, 0, 0.1541], ["Ti", "4i", 0.1428, 0, 0.3559], ["N", "2a", 0, 0, 0], ["N", "4i", 0.2477, 0, 0.7531]], "relaxed_in": "r²SCAN", "starting_structure": "a calculated one from the Open Quantum Materials Database"}, "values": {"filled_shells": {"Hf 5d": {"electrons_per_atom": 2.5, "centre_eV": -3.83, "lower_mark_eV": -7.0, "upper_mark_eV": -0.7}, "Ti 3d": {"electrons_per_atom": 2.7, "centre_eV": -2.78, "lower_mark_eV": -6.4, "upper_mark_eV": -0.3}, "N 2p": {"electrons_per_atom": 4.1, "centre_eV": -5.65, "lower_mark_eV": -7.2, "upper_mark_eV": -4.3}}, "states_at_the_fermi_level_per_eV_per_atom": 0.42, "mean_states_per_eV_per_atom_in_ranges_from_the_fermi_level": {"−1.5 to 0 eV": 0.35, "−0.3 to 0 eV": 0.41, "0 to 0.3 eV": 0.42, "0 to 1.5 eV": 0.45}, "shares_at_the_fermi_level_percent": {"Ti 3d": 58, "Hf 5d": 26, "N 2p": 11, "the rest": 5}, "states_at_the_fermi_level_per_eV_per_atom_of_its_element": {"Hf 5d": 0.39, "Ti 3d": 0.86, "N 2p": 0.11}}, "ground_state": {"method": "r²SCAN", "program": "our DFT code", "energy_above_hull_meV_per_atom": 0, "magnetic_order": "none"}, "notes_on_the_results": {"notes": ["Within 1.5 eV of the Fermi level the density of states, per eV and atom and averaged over about 0.1 eV, is highest (0.54) at +0.60 eV. Within 1.5 eV of the Fermi level it is lowest (0.22) at −0.70 eV."]}, "run_times": {"this_property": ["Our DFT code, r²SCAN single point with density of states (7 atoms, 1,008 k-points, 6,292-point k-mesh for the density of states): 25 s on 16 vCPUs (AMD EPYC)."]}}